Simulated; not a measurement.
{"formula": "La4Rh3Pd", "space_group": "Pmm2", "property": "Bader charges", "method": {"name": "r²SCAN, with Bader's analysis of the density", "program": "our DFT code", "known_error": "In our tests on over 100 crystals, our DFT code's and VASP's mean charges of an element differed by 0.01 e in the median, and by about 0.3 e at most, in perchlorates, where our DFT code's match a calculation with all the electrons."}, "notes": ["Sites are numbered by element in the order of the structure's list, and are given only where an element's atoms differ by 0.05 e or more.", "A Bader charge is not an oxidation state: in a salt it's usually smaller, and in an alloy it also counts how the atoms share the space.", "Our own script averages the atoms' charges, and gives any maximum of the density on a bond between two like atoms of a non-metal or metalloid to those atoms.", "Electrons between the atoms, as in an electride, count as an atom's unless the density has a maximum there."], "values": {"mean_charges_e": {"La": 1.31, "Rh": -1.34, "Pd": -1.23}, "charges_of_unlike_sites_e": {"La1": 1.36, "La2": 1.29, "La3": 1.29, "La4": 1.3}, "mean_basin_volumes_Å3": {"La": 22.4, "Rh": 25.7, "Pd": 25.7}}, "structure": {"cell": {"a": 3.998, "b": 4.278, "c": 11.244}, "sites": [["La", "1a", 0, 0, 0], ["La", "1b", 0, 0.5, 0.2832], ["La", "1c", 0.5, 0, 0.5024], ["La", "1d", 0.5, 0.5, 0.7697], ["Rh", "1a", 0, 0, 0.7369], ["Rh", "1b", 0, 0.5, 0.5491], ["Rh", "1c", 0.5, 0, 0.2315], ["Pd", "1d", 0.5, 0.5, 0.0576]], "relaxed_in": "r²SCAN", "starting_structure": "a calculated one from the Alexandria database"}, "ground_state": {"method": "r²SCAN", "program": "our DFT code", "energy_above_hull_meV_per_atom": 23, "magnetic_order": "none"}, "run_times": {"this_property": ["Our DFT code, r²SCAN single point with Bader charges (8 atoms, 432 k-points): 49 s on 4 vCPUs (AMD EPYC)."]}}